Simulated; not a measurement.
{"material": "amorphous SiO₂/largely crystalline HfO₂ with an oxide layer of 75% Na and 25% Tb", "family": "dipole layers between amorphous silica and largely crystalline hafnia", "design": {"dopant": "Na", "codopant": "Tb", "share": 25}, "added_cations_1e14_per_cm2": {"Na": 5.44, "Tb": 1.81}, "method": "Learned potentials made this structure. NEP89 quenched the two films, and PET-MAD relaxed them, and then, with every mass set to 25 u, melted the middle of the stack at 5000 K, held it at 3200 K for 4.5 ps, cooled it to 1400 K in 9 ps and then to 100 K, and relaxed it. r²SCAN in our DFT code at 500 eV (PAW, Γ point, dipole correction) then relaxed it for up to 12 steps, towards 0.12 eV/Å. Atoms tagged 0 stayed where the potentials put them, and those tagged 2 moved as one body. The undoped stacks' and crystalline oxides' values were calculated beforehand in our DFT code, with the same PAW files. A threshold shift is the vacuum step of a blank, which is the same stack with a layer of HfO₂, less this stack's. The learned potential is poor for open 4f shells, so it melted Y in place of Tb, and only the DFT relaxation tells the two apart. There Tb is trivalent, with its 4f electrons held in the core, so their levels are left out of the gap.", "check_against_measurements": "This method missed its check: for six elements, differences between mean shifts were 0.32 V off, where 0.25 was allowed and predicting no change gives 0.44. That supports a large change's direction, and not its size. The other quantities are unchecked. No measured shift was compared for Na. No measured shift was compared for Tb.", "limits": "There is no silicon channel, gate metal or fixed charge, and the layer was put at the interface by hand. The potentials have no explicit long-range electrostatics. PET-MAD's energies favour large dipoles more than r²SCAN's do, so it probably exaggerates differences between layers. The slab's free faces can set its gap. The melt's height is fixed by an assumed volume for each oxide, which the added thickness mostly repeats.", "note": "This is one small glass. Its step scatters from glass to glass by 0.6 to 1.2 V, depending on the layer, so only the mean of many is a prediction. A state's shares are as our DFT code divides it among the atoms, and another division would give other shares.", "caution": "Some of these results are doubtful; see the notes after them.", "zero_of_the_shifts": "The blank only adds HfO₂ to HfO₂, which should shift nothing, yet its vacuum step lies 0.26 ± 0.05 V from that of the stack with no layer, for an unknown cause. So the zero of these shifts is unsure by about that much, and those from the blank were mostly more negative than the measured ones.", "threshold_shift_of_all_cells_V": {"mean": -1.317, "standard_error": 0.083, "cells": 126, "mean_from_the_stack_with_no_layer": -1.059}, "r2SCAN": {"vacuum_step_hafnia_less_silica_eV": -0.039, "slab_gap_eV": 4.041, "highest_filled_state_shares": {"O": 0.96, "Si": 0.0, "Hf": 0.04, "Na": 0.0, "Tb": 0.0}, "lowest_empty_state_shares": {"O": 0.63, "Si": 0.17, "Hf": 0.05, "Na": 0.14, "Tb": 0.01}, "threshold_shift_V": -1.546, "largest_force_left_eV_per_angstrom": 0.098, "dopants": {"Na": {"effective_coordination_number": 3.78, "oxygen_bond_angstrom": 2.368, "share_of_its_oxygens_on_Si": 0.62, "share_of_its_oxygens_on_Hf": 0.5}, "Tb": {"effective_coordination_number": 5.98, "oxygen_bond_angstrom": 2.312, "share_of_its_oxygens_on_Si": 0.38, "share_of_its_oxygens_on_Hf": 0.69}}, "Si_O_Si_bridges": 44, "oxygens_on_one_Si": 10, "O_O_bonds": 0}, "structure_from_the_learned_potentials": {"cell_angstrom": [10.5, 10.5, 29.0], "elements": "O O Si O O O O Si O O O Si O O O Si O Si Si O O O O O O O Si O Si Si O O O Si O O Si O Si O Si O O O O Si O O Si O Si O O O O Si O O Si O O Si Si O O Si Si O Si Si O O O Hf O Hf O Hf Hf Hf Hf Hf O O O O O Hf O O O O O O O Hf O Hf O Hf O Hf O O Hf O Hf O Hf O O O Hf O O O O Hf O O O O O Hf O Hf Hf O O O Hf O Hf O O O O Hf O Hf O O O O Na O O Na Na Na O O Na Na O Tb O Tb", "tags": "01110110011110011111010011011001010100000110011000001100011110110000110111122212122222121112121122212221112212111122212212121121121111112222212111111111111111", "positions_angstrom": [[8.967, 6.445, 8.484], [1.35, 8.884, 12.151], [2.145, 2.392, 11.828], [5.186, 6.449, 10.229], [9.405, 0.626, 8.37], [9.075, 7.262, 12.484], [9.268, 5.095, 10.644], [9.169, 3.607, 6.615], [5.308, 5.463, 5.656], [5.619, 2.858, 13.894], [7.168, 5.635, 12.108], [7.672, 8.356, 12.118], [4.796, 6.391, 12.772], [7.286, 8.563, 8.247], [1.901, 3.538, 7.896], [1.618, 10.038, 11.085], [8.14, 0.677, 10.458], [2.024, 4.291, 9.288], [9.447, 10.45, 9.804], [2.665, 9.448, 9.96], [4.008, 9.13, 7.736], [3.56, 4.782, 9.449], [6.119, 5.39, 8.088], [0.86, 5.498, 9.157], [8.681, 9.652, 12.389], [7.991, 1.409, 13.096], [3.455, 10.267, 8.732], [9.359, 4.764, 13.225], [5.371, 7.338, 14.046], [6.698, 5.622, 6.537], [3.082, 10.198, 5.574], [0.295, 0.31, 10.574], [2.336, 0.606, 7.908], [5.284, 1.834, 15.161], [7.866, 4.524, 6.19], [2.447, 0.8, 11.677], [9.377, 0.523, 6.743], [7.292, 7.122, 6.181], [1.704, 3.716, 6.294], [3.676, 7.601, 5.441], [1.979, 0.696, 6.313], [0.872, 2.158, 15.64], [6.822, 7.912, 13.539], [3.804, 6.419, 7.62], [4.608, 0.813, 9.254], [5.195, 2.775, 12.326], [6.675, 0.973, 15.364], [8.884, 2.026, 6.29], [8.414, 7.812, 9.158], [9.402, 3.874, 8.2], [4.685, 5.792, 8.812], [0.396, 0.261, 6.165], [1.766, 3.251, 10.487], [3.583, 2.819, 12.405], [2.661, 4.949, 5.731], [9.754, 5.168, 9.105], [0.123, 4.007, 5.932], [0.933, 2.637, 12.82], [8.137, 1.305, 14.702], [5.446, 4.072, 11.385], [7.621, 7.677, 10.578], [7.172, 8.71, 6.613], [8.784, 5.7, 12.092], [6.003, 1.546, 11.653], [8.358, 9.813, 6.244], [4.127, 9.036, 6.12], [3.829, 6.07, 6.038], [2.122, 2.226, 5.737], [5.667, 5.653, 11.588], [7.39, 0.446, 11.919], [5.762, 9.239, 5.947], [9.598, 8.855, 9.49], [1.972, 10.266, 17.541], [4.66, 3.005, 18.27], [4.131, 8.357, 14.398], [4.011, 9.402, 22.025], [0.51, 5.521, 23.504], [2.258, 1.566, 23.128], [5.493, 9.767, 18.97], [7.507, 4.158, 22.035], [6.214, 5.934, 19.508], [2.26, 6.818, 23.133], [9.25, 5.568, 21.553], [7.512, 7.966, 23.559], [9.247, 0.317, 21.541], [0.509, 7.964, 23.555], [3.752, 9.466, 19.851], [0.509, 4.155, 22.03], [9.891, 4.789, 17.462], [0.837, 4.788, 15.361], [7.424, 9.469, 19.801], [5.762, 8.288, 21.744], [1.295, 9.936, 15.049], [2.258, 5.567, 21.549], [4.053, 0.822, 15.01], [0.592, 6.463, 16.597], [7.507, 2.713, 23.557], [7.509, 9.404, 22.025], [9.256, 3.042, 21.741], [2.443, 5.112, 19.429], [9.258, 8.288, 21.741], [0.508, 9.403, 22.026], [7.504, 0.271, 23.499], [10.01, 7.51, 15.381], [9.36, 5.292, 19.314], [0.536, 9.348, 19.885], [9.255, 1.567, 23.127], [5.758, 3.041, 21.743], [2.127, 8.662, 18.822], [5.761, 5.57, 21.551], [4.561, 9.259, 17.175], [9.171, 0.108, 15.095], [3.16, 9.677, 15.716], [7.607, 4.409, 19.826], [4.011, 0.268, 23.498], [2.261, 3.038, 21.738], [0.509, 2.711, 23.55], [0.196, 0.384, 16.628], [5.756, 0.318, 21.539], [4.01, 7.962, 23.555], [8.11, 6.868, 19.169], [2.26, 8.288, 21.741], [2.67, 2.928, 18.328], [5.761, 6.817, 23.137], [9.402, 9.534, 17.536], [0.975, 3.391, 17.194], [5.757, 1.564, 23.128], [0.596, 4.341, 19.875], [5.375, 1.249, 18.677], [0.501, 0.27, 23.498], [9.198, 8.666, 19.232], [5.694, 7.63, 18.672], [10.401, 3.456, 14.257], [0.176, 7.069, 18.621], [2.232, 7.803, 16.763], [0.035, 1.839, 18.013], [7.506, 5.521, 23.515], [9.258, 6.818, 23.137], [4.006, 2.71, 23.557], [4.009, 4.154, 22.032], [2.256, 0.315, 21.545], [3.136, 6.933, 19.18], [4.009, 5.52, 23.507], [2.176, 5.22, 17.447], [2.867, 7.299, 11.989], [8.694, 2.75, 15.156], [4.196, 4.297, 19.947], [6.783, 4.453, 15.499], [7.937, 8.563, 15.863], [4.519, 10.406, 11.325], [5.488, 5.006, 17.92], [6.455, 9.589, 11.814], [6.463, 1.818, 9.306], [1.518, 1.338, 19.671], [5.075, 2.908, 16.335], [4.321, 6.868, 17.094], [5.66, 6.478, 15.371], [10.313, 8.928, 13.754]]}, "structure_after_r2SCAN": {"cell_angstrom": [10.5, 10.5, 29.0], "elements": "O O Si O O O O Si O O O Si O O O Si O Si Si O O O O O O O Si O Si Si O O O Si O O Si O Si O Si O O O O Si O O Si O Si O O O O Si O O Si O O Si Si O O Si Si O Si Si O O O Hf O Hf O Hf Hf Hf Hf Hf O O O O O Hf O O O O O O O Hf O Hf O Hf O Hf O O Hf O Hf O Hf O O O Hf O O O O Hf O O O O O Hf O Hf Hf O O O Hf O Hf O O O O Hf O Hf O O O O Na O O Na Na Na O O Na Na O Tb O Tb", "tags": "01110110011110011111010011011001010100000110011000001100011110110000110111122212122222121112121122212221112212111122212212121121121111112222212111111111111111", "positions_angstrom": [[8.967, 6.445, 8.484], [1.5, 8.858, 12.168], [2.268, 2.389, 11.836], [5.237, 6.415, 10.232], [9.405, 0.626, 8.37], [9.222, 7.221, 12.457], [9.32, 5.04, 10.65], [9.169, 3.607, 6.615], [5.308, 5.463, 5.656], [5.766, 2.828, 13.922], [7.296, 5.586, 12.123], [7.822, 8.33, 12.155], [4.946, 6.395, 12.757], [7.286, 8.563, 8.247], [1.901, 3.538, 7.896], [1.697, 10.018, 11.097], [8.238, 0.644, 10.499], [2.023, 4.291, 9.296], [9.513, 10.428, 9.795], [2.716, 9.416, 9.954], [4.008, 9.13, 7.736], [3.55, 4.81, 9.457], [6.119, 5.39, 8.088], [0.86, 5.498, 9.157], [8.84, 9.619, 12.423], [8.166, 1.371, 13.152], [3.455, 10.267, 8.732], [9.562, 4.747, 13.25], [5.582, 7.249, 14.063], [6.698, 5.622, 6.537], [3.082, 10.198, 5.574], [0.377, 0.259, 10.547], [2.336, 0.606, 7.908], [5.517, 1.792, 15.196], [7.866, 4.524, 6.19], [2.519, 0.792, 11.662], [9.377, 0.523, 6.743], [7.292, 7.122, 6.181], [1.704, 3.716, 6.294], [3.676, 7.601, 5.441], [1.979, 0.696, 6.313], [1.122, 2.149, 15.685], [7.018, 7.847, 13.563], [3.804, 6.419, 7.62], [4.608, 0.813, 9.254], [5.341, 2.754, 12.355], [6.925, 0.969, 15.422], [8.884, 2.026, 6.29], [8.414, 7.812, 9.158], [9.402, 3.874, 8.2], [4.685, 5.792, 8.812], [0.396, 0.261, 6.165], [1.835, 3.241, 10.501], [3.727, 2.775, 12.39], [2.661, 4.949, 5.731], [9.754, 5.168, 9.105], [0.123, 4.007, 5.932], [1.113, 2.674, 12.882], [8.384, 1.283, 14.754], [5.564, 4.045, 11.384], [7.677, 7.675, 10.6], [7.172, 8.71, 6.613], [8.915, 5.65, 12.122], [6.154, 1.523, 11.694], [8.358, 9.813, 6.244], [4.127, 9.036, 6.12], [3.829, 6.07, 6.038], [2.122, 2.226, 5.737], [5.797, 5.626, 11.584], [7.547, 0.41, 11.986], [5.762, 9.239, 5.947], [9.624, 8.839, 9.445], [2.352, 10.248, 17.574], [5.131, 2.935, 18.348], [4.396, 8.283, 14.485], [4.544, 9.358, 22.104], [1.043, 5.477, 23.584], [2.791, 1.522, 23.207], [5.972, 9.671, 19.004], [8.04, 4.114, 22.114], [6.674, 5.841, 19.561], [2.792, 6.774, 23.212], [9.782, 5.524, 21.632], [8.044, 7.922, 23.639], [9.78, 0.273, 21.621], [1.042, 7.92, 23.634], [4.264, 9.42, 19.928], [1.042, 4.111, 22.109], [10.331, 4.698, 17.563], [1.172, 4.784, 15.412], [7.902, 9.409, 19.871], [6.295, 8.244, 21.823], [1.575, 9.862, 15.117], [2.791, 5.523, 21.628], [4.32, 0.745, 15.044], [0.981, 6.432, 16.685], [8.04, 2.669, 23.636], [8.041, 9.36, 22.104], [9.788, 2.998, 21.82], [2.931, 5.039, 19.499], [9.791, 8.244, 21.82], [1.041, 9.359, 22.105], [8.036, 0.227, 23.578], [10.333, 7.438, 15.467], [9.836, 5.258, 19.416], [1.054, 9.278, 19.952], [9.788, 1.523, 23.206], [6.29, 2.997, 21.822], [2.649, 8.662, 18.875], [6.293, 5.526, 21.63], [4.858, 9.158, 17.277], [9.436, 0.099, 15.158], [3.453, 9.595, 15.784], [8.092, 4.358, 19.912], [4.543, 0.224, 23.577], [2.794, 2.994, 21.817], [1.042, 2.667, 23.629], [0.547, 0.357, 16.695], [6.289, 0.274, 21.618], [4.542, 7.918, 23.634], [8.558, 6.819, 19.29], [2.792, 8.244, 21.82], [3.138, 2.926, 18.446], [6.294, 6.773, 23.217], [9.808, 9.492, 17.626], [1.406, 3.351, 17.26], [6.29, 1.52, 23.207], [1.089, 4.316, 19.964], [5.84, 1.156, 18.674], [1.034, 0.226, 23.577], [9.678, 8.61, 19.33], [6.167, 7.542, 18.675], [10.642, 3.494, 14.355], [0.56, 7.008, 18.678], [2.606, 7.756, 16.82], [0.515, 1.795, 18.107], [8.039, 5.477, 23.594], [9.791, 6.774, 23.216], [4.539, 2.666, 23.636], [4.542, 4.11, 22.111], [2.789, 0.271, 21.624], [3.557, 6.883, 19.227], [4.542, 5.476, 23.586], [2.601, 5.182, 17.502], [3.121, 7.351, 11.7], [8.934, 2.737, 15.196], [4.743, 4.299, 20.003], [7.05, 4.377, 15.64], [8.278, 8.473, 16.063], [4.655, 10.403, 11.331], [6.007, 4.898, 17.94], [6.592, 9.57, 11.896], [6.505, 1.778, 9.383], [1.985, 1.289, 19.757], [5.308, 2.847, 16.387], [4.705, 6.771, 17.137], [5.906, 6.322, 15.33], [10.515, 8.893, 13.829]]}, "notes_on_the_results": {"known_limit": "Where our DFT code holds a lanthanide's 4f shell in the core, it uses pslibrary's PAW files with an added f projector. That projector was set by agreement with VASP, so a repeat in VASP isn't wholly independent. "}, "run_times": ["melt and quench of 2 cells with the learned potential PET-MAD, 64 runs (158 atoms): 2,491 to 6,196 s each on 4 vCPUs (AMD EPYC, Intel Xeon).", "r²SCAN relaxation in our DFT code, 127 runs (158 atoms): 100 to 1,220 s each on 16 vCPUs (AMD EPYC, Intel Xeon).", "HSE06 single point in our DFT code, 4 runs (158 atoms): 748 to 918 s each on 16 vCPUs (Intel Xeon)."]}